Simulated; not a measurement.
{"formula": "CaYIrGa", "space_group": "Amm2", "property": "relaxed structure and formation energy", "method": {"name": "r²SCAN", "program": "our DFT code", "known_error": "On alloys and other crystals with few anions or none in our tests, it missed measured formation enthalpies by 0.05 eV per atom and volumes by 1.5% on average. Its competing phases and elements may have used any of our builds. Put on one zero, their energies agreed within 0.13 meV per atom in nine of ten, but about one magnetic run in fifty ended in another state."}, "notes": ["A learned potential took the relaxation's first steps, and DFT finished it. No distortion of lower symmetry was looked for, except any that an order of spins or orbitals brings, so the crystal may be unstable against one.", "The values with spin–orbit coupling rest on a further run, with no atom moved. All the others leave it out. In our tests on six compounds, our DFT code and VASP differed by 0.01 eV per atom on average in the coupling's effect on the formation energy.", "The hull is built from a list of measured and predicted phases of these elements, in the same method. Most of those were relaxed by a learned potential and then loosely by DFT, which in a few left the potential's cell as it was.", "In our tests the cohesive energies of 22 transition metals missed by 0.4 eV per atom on average, and a compound carries its elements' errors in proportion.", "The states at the Fermi level are averaged over about 0.1 eV.", "The formation energy is relative to fcc Ca, hcp Y (ferromagnetic in r²SCAN, unlike the real metal; the moments lower that metal by about 40 meV per Y atom), fcc Ir and α-Ga.", "Our list of phases has no other structure of this formula, so none was compared."], "values": {"formation_energy_eV_per_atom": -0.671, "energy_above_hull_meV_per_atom": 70, "cohesive_energy_eV_per_atom": 4.71, "band_gap_eV": 0.0, "states_at_fermi_level_per_eV_per_atom": 0.64, "unenhanced_sommerfeld_coefficient_mJ_per_K2_per_mol_of_atoms": 1.5, "density_g_per_cm3": 6.99, "volume_Å3_per_atom": 23.2, "magnetic_order": "none", "formation_energy_with_spin_orbit_eV_per_atom": -0.659, "band_gap_with_spin_orbit_eV": 0.0, "states_at_fermi_level_with_spin_orbit_per_eV_per_atom": 0.62, "dimensions_of_bonding": 3, "is_polar": true, "nearest_neighbours_Å": {"Ir–Ga": 2.52, "Y–Ir": 2.97, "Ca–Ga": 3.04}, "neighbours": {"Ca": "4 Ga at 3.04 Å, 3 Ir (1 at 3.10 and 2 at 3.24 Å) and 6 Y (4 at 3.73 and 2 at 3.81 Å)", "Y": "4 Ir at 2.97 Å, 3 Ga (2 at 3.04 and 1 at 3.36 Å) and 6 Ca (4 at 3.73 and 2 at 3.81 Å)", "Ir": "2 Ga at 2.52 Å (106° apart), 4 Y at 2.97 Å and 3 Ca (1 at 3.10 and 2 at 3.24 Å)", "Ga": "2 Ir at 2.52 Å (106° apart), 3 Y (2 at 3.04 and 1 at 3.36 Å) and 4 Ca at 3.04 Å"}, "lowest_mixture_of_other_formulas": [{"formula": "Y2Ir2Ga", "space_group": "Immm", "share_of_atoms": 0.625, "formation_energy_eV_per_atom": -0.942, "structure_is_by_analogy": true}, {"formula": "Ca28Ga11", "space_group": "Imm2", "share_of_atoms": 0.271, "formation_energy_eV_per_atom": -0.362, "structure_is_from": "the Materials Project"}, {"formula": "Ca8Ga7", "space_group": "P2_13", "share_of_atoms": 0.104, "formation_energy_eV_per_atom": -0.519, "structure_is_by_analogy": true}], "energy_above_that_mixture_meV_per_atom": 70}, "structure": {"cell": {"a": 4.034, "b": 4.105, "c": 11.208}, "sites": [["Ca", "2a", 0, 0, 0], ["Y", "2b", 0.5, 0, 0.2886], ["Ir", "2a", 0, 0, 0.7232], ["Ga", "2b", 0.5, 0, 0.5883]], "relaxed_in": "r²SCAN", "before_relaxation": {"source": "a calculated one from the Alexandria database", "space_group": "Amm2", "cell": {"a": 4.066, "b": 4.103, "c": 11.284}, "sites": [["Ca", "2a", 0, 0, 0], ["Y", "2b", 0.5, 0, 0.2898], ["Ir", "2a", 0, 0, 0.7247], ["Ga", "2b", 0.5, 0, 0.588]]}}, "notes_on_the_results": {"notes": ["No lower state came from starting with parallel spins."]}, "run_times": {"relaxation_and_ground_state": ["The learned potential PET-MAD, first guess at the structure, which DFT may not use (4 atoms): 13 s on 4 vCPUs (AMD EPYC).", "Our DFT code, r²SCAN single point, 4 runs (4 atoms): from 10 s (120 k-points, spin-polarised) to 13 s (420 k-points, spin-polarised, light settings) on 4 vCPUs (AMD EPYC), summing to 46 s.", "Our DFT code, r²SCAN relaxation (4 atoms, 400 k-points, 6 steps): 33 s on 4 vCPUs (AMD EPYC).", "Our DFT code, r²SCAN relaxation (4 atoms, 2,304 k-points, 5 steps): 26 s on 16 vCPUs (AMD EPYC).", "Our DFT code, r²SCAN single point with band energies (4 atoms, 480 k-points, bands at 347 k-points): 22 s on 4 vCPUs (AMD EPYC).", "Our DFT code, r²SCAN single point with density of states (4 atoms, 1,500 k-points): 31 s on 4 vCPUs (Intel Xeon).", "Our DFT code, r²SCAN+SOC single point with density of states (4 atoms, 1,500 k-points): 25 s on 16 vCPUs (AMD EPYC).", "Together these used 23 vCPU-minutes."]}}